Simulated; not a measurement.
{"formula": "Mg6In2Ga", "space_group": "C2/m", "property": "optical response and colour of a metal", "method": {"name": "r²SCAN", "program": "dft", "known_error": "In our tests on 21 metals, its reflectance near 633 nm missed the measured one by 4 percentage points in the median, but by 19 to 28 in copper, TiN and AuAl₂, and in an earlier test by 38 in VN."}, "notes": ["The spectrum is that of independent particles, without local fields or spin–orbit coupling. The free electrons' damping isn't calculated, but taken as 0.1 eV. The transitions between bands are smeared by 0.1 eV, and their lifetimes, which would smooth peaks and dips, are left out.", "A reflectance is a flat surface's at normal incidence, and the colour is that of its mirror reflection in daylight. They and ε are means over polarisations. The film is free-standing and has that mean ε, and the sunlight is AM1.5G. The sphere is far smaller than the wavelength, and a value for a range is a mean over photon energy.", "The lowest plasmon is taken as the first energy at which ε₁ rises through zero with an ε₂ under 2, or under 5 if that zero is sharp. The strongest peak of energy loss can lie far higher. Over 8 eV ε₁ often grazes zero, so the plasmon can be many eV wide, and another zero could have counted. Its energy hasn't been tested against measurement."], "structure": {"cell": {"a": 5.428, "b": 15.902, "c": 5.282, "beta": 119.9}, "sites": [["Mg", "4i", 0.3231, 0, 0.1603], ["Mg", "8j", 0.175, 0.3382, 0.337], ["In", "4g", 0, 0.1678, 0], ["Ga", "2c", 0, 0, 0.5]], "relaxed_in": "r²SCAN", "starting_structure": "a calculated one from the Alexandria database"}, "values": {"unscreened_plasma_energy_of_free_electrons_eV": 6.55, "least_unscreened_plasma_energy_over_polarisations_eV": 5.78, "polarisation_of_plasmon_and_onset": "in the direction in which the crystal conducts best", "lowest_plasmon_eV": 11.59, "interband_onset_eV": null, "reflectance_percent": {"450 nm": 87, "550 nm": 86, "633 nm": 86, "650 nm": 86}, "permittivity_at_633_nm": {"ε1": -35, "ε2": 19}, "interband_ε2": {"0.5 eV": 163, "0.75 eV": 105, "1 eV": 82, "1.25 eV": 49, "1.5 eV": 36, "2 eV": 17, "3 eV": 4.7, "5 eV": 1.0}, "plasmonic_quality_−ε1/ε2_at_633_nm": 1.8, "colour_CIELAB": {"L*": 94, "a*": 0, "b*": -1, "C*": 1}, "sunlight_absorbed_by_an_opaque_piece_percent": 14, "daylight_through_a_10_nm_film_percent": 16, "width_of_hyperbolic_range_eV": 0.0, "absorption_of_a_small_sphere_in_water_um2_per_um3": {"400 to 700 nm": 5.2, "700 to 1350 nm": 1.4}, "mean_interband_ε2_from_800_to_2500_nm": 81}, "ground_state": {"method": "r²SCAN", "program": "dft", "energy_above_hull_meV_per_atom": 83, "magnetic_order": "none"}, "notes_on_the_results": {"notes": ["The free electrons' plasma energy is 6.55 eV (7.0 along c, 6.8 along b and 5.8 perpendicular to the bc plane). The plasmon is given for light polarised in the direction in which the crystal conducts best. With the transitions between bands, the lowest plasmon lies at 11.59 eV, where that polarisation's ε₁ rises through zero and ε₂, with the free electrons' part, is 0.10.", "For light polarised in the direction in which the crystal conducts best, the ε₂ of the transitions between bands is already over 1 at 0.3 eV, the lowest energy that is looked at, so no onset is given. A clear window, in which it stays under 1 just above the plasmon, is looked for only where the plasmon lies under 5 eV.", "At 633 nm, depending on the polarisation, the reflectance runs from 84 to 87%, a contrast of 3 points.", "The absorption of a small sphere of it in water has no strong, clear peak between 0.5 and 5 eV, but rises to 150 μm² per μm³ by 5 eV. The sphere's plasmon needs ε₁ near −3.5 and a small ε₂.", "The remaining notes are on the crystal's structure and ground state.", "The crystal lies 83 meV per atom above another structure of this formula, one from Alexandria in space group P-62m."]}, "run_times": {"this_property": ["r²SCAN single point with independent-particle optics (9 atoms, 288 k-points, 144-point k-mesh for the optics, 109 bands, k·p interpolation between the k-points): 3.8 min on 4 vCPUs (Intel Xeon)."]}}